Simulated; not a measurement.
{"formula": "C2H2N4O3", "space_group": "P2_1/c", "property": "refractive index and optical absorption", "method": {"name": "r²SCAN+rVV10 by independent particles, moved to HSE06's gap, without excitons, local fields, phonons or spin–orbit coupling", "program": "dft", "known_error": "In our tests on three crystals of molecules or rare-gas atoms the refractive index was 6 to 9% too high, partly because their relaxed cells are denser than the measured ones."}, "notes": ["Local fields, which are strong in a molecule or a molecular ion, would lower the index most along its bonds, and can halve the birefringence, though they hardly changed a carbonate's.", "The onsets rest on HSE06's gap, which is too narrow in such crystals, and leave out excitons, which lower a real edge and so take back much of that error, or reverse it. In our two tests, that gap lay 0.3 and 0.4 eV above the measured edge of absorption.", "Coordinates of k are in the reciprocal axes of the conventional cell.", "The remaining notes are on the crystal's structure and ground state.", "In a crystal of molecules, the gap in r²SCAN+rVV10 was typically 35 to 45% narrower than by G₀W₀ in our tests."], "structure": {"cell": {"a": 9.302, "b": 5.327, "c": 8.937, "beta": 102.99}, "sites": [["C", "4e", 0.201, 0.2388, 0.2737], ["C", "4e", 0.2635, 0.5472, 0.1413], ["H", "4e", 0.0431, -0.0239, 0.6786], ["H", "4e", 0.4248, 0.0994, 0.3121], ["O", "4e", 0.134, 0.6256, 0.5195], ["O", "4e", 0.1359, 0.088, 0.3387], ["O", "4e", 0.362, 0.6738, 0.4995], ["N", "4e", 0.1492, 0.0481, 0.6926], ["N", "4e", 0.2527, 0.7347, 0.5465], ["N", "4e", 0.3464, 0.228, 0.2638], ["N", "4e", 0.3848, 0.0816, 0.6818]], "relaxed_in": "r²SCAN+rVV10", "starting_structure": "a measured one from the Crystallography Open Database"}, "values": {"refractive_index_at_long_wavelengths": 1.82, "electronic_permittivity": 3.31, "refractive_index_at_589_nm": 1.91, "refractive_index_at_589_nm_by_polarisation": {"nearly perpendicular to the ab plane": 1.73, "at 4° from a": 1.98, "along b": 2.0}, "birefringence_at_long_wavelengths": 0.273, "birefringence_at_589_nm": 0.275, "abbe_number": 9.8, "onset_of_direct_absorption_at_1_per_μm_eV": 3.27, "onset_above_band_gap_eV": 0.01, "onset_of_direct_absorption_at_10_per_μm_eV": 3.33, "direct_absorption_at_589_nm_per_μm": 0, "efficiency_of_an_ideal_solar_cell_0.5_μm_thick_by_direct_absorption_percent": 2.3}, "ground_state": {"method": "r²SCAN+rVV10", "program": "dft", "energy_above_hull_meV_per_atom": 440, "magnetic_order": "none"}, "notes_on_the_results": {"notes": ["Every transition is moved up by 0.96 eV, which makes the least direct gap 3.27 eV, as in HSE06. That is also its band gap, to within 0.02 eV.", "The transition across r²SCAN+rVV10's least direct gap, at a point near k = (0, 0.4, 0), is weak: its Kane energy 2|p|²/m is 0.16 eV, as a mean over polarisations. The first transition at that point whose mean Kane energy is 1 eV or more lies 2.08 eV higher. But absorption is strong just above that gap, so the transition across the least direct gap doesn't describe the edge.", "Some polarisation reaches 1 per μm at 3.27 eV, and at 3.37 eV all of them do, a spread of 0.11 eV. The first polarisation lies at 33° from c and the last at 20° from a, 90° apart.", "Up to 10 eV, the mean ε₂, smoothed by 0.1 eV, has 6 peaks, of which the lowest in energy and the most prominent are 5.6 at 3.6 eV, 4.2 at 5.6 eV, 6.1 at 7.1 eV and 3.1 at 9.5 eV."]}, "run_times": {"this_property": ["HSE06 single point with band energies (44 atoms, 30 k-points, bands at 8 k-points): 50 s on 16 vCPUs (Intel Xeon).", "r²SCAN+rVV10 single point with independent-particle optics (44 atoms, 36 k-points, 18-point k-mesh for the optics, 202 bands, k·p interpolation between the k-points): 39 s on 16 vCPUs (Intel Xeon).", "r²SCAN+rVV10 single point with independent-particle optics (44 atoms, 36 k-points, 1 k-point for the optics, 57 empty bands): 34 s on 16 vCPUs (Intel Xeon).", "Together these used 33 vCPU-minutes."]}}